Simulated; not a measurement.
{"formula": "CeRuAsO", "space_group": "P4/nmm", "property": "Bader charges", "method": {"name": "r²SCAN, with Bader's analysis of the density", "program": "our DFT code", "known_error": "In our tests on over 100 crystals, our DFT code's and VASP's mean charges of an element differed by 0.01 e in the median, and by about 0.3 e at most, in perchlorates, where our DFT code's match a calculation with all the electrons."}, "notes": ["A Bader charge is not an oxidation state: in a salt it's usually smaller, and in an alloy it also counts how the atoms share the space.", "Our own script averages the atoms' charges, and gives any maximum of the density on a bond between two like atoms of a non-metal or metalloid to those atoms.", "Electrons between the atoms, as in an electride, count as an atom's unless the density has a maximum there.", "The remaining notes are on the crystal's structure and ground state.", "r²SCAN leaves the 4f electron of trivalent Ce at the Fermi level, which can make an insulator a metal. A partly filled 4f shell has several states in r²SCAN, and a calculation can end in one that is up to 0.1 eV per atom above the lowest.", "r²SCAN can give a metal moments that are too large, or that the real one lacks, and can choose the wrong order."], "caution": "The crystal's structure or ground state is in some doubt; see the notes after the results.", "values": {"mean_charges_e": {"Ce": 2.02, "Ru": -0.24, "As": -0.46, "O": -1.32}, "mean_basin_volumes_Å3": {"Ce": 18.1, "Ru": 17.6, "As": 20.3, "O": 12.7}}, "structure": {"origin_choice": 2, "cell": {"a": 4.09, "c": 8.217}, "sites": [["Ce", "2c", 0.25, 0.25, 0.3565], ["Ru", "2a", 0.75, 0.25, 0], ["As", "2c", 0.25, 0.25, 0.844], ["O", "2b", 0.75, 0.25, 0.5]], "relaxed_in": "r²SCAN", "starting_structure": "a calculated one from the Materials Project"}, "ground_state": {"method": "r²SCAN", "program": "our DFT code", "energy_above_hull_meV_per_atom": 0, "magnetic_order": "ferromagnetic", "kind_of_order_is_decided_in_this_method": false}, "notes_on_the_results": {"notes": ["The remaining notes are on the crystal's structure and ground state.", "The magnetic order is undecided, since the states that were compared may fill their orbitals differently."]}, "run_times": {"this_property": ["Our DFT code, r²SCAN single point with Bader charges (8 atoms, 648 k-points, spin-polarised): 80 s on 4 vCPUs (AMD EPYC)."]}}